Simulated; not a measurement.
{"formula": "Na2Sc2VO6", "space_group": "C2/m", "property": "magnetic ground state among collinear orders", "method": {"name": "r²SCAN+U (U = 1 eV on V)", "program": "dft", "known_error": "On oxides and halides with a U in our tests, it told rightly whether a magnet has a net moment or is an antiferromagnet in 158 of 184, missed measured ordered moments by 0.3 μB on average, and gave an order to 10 of 11 that really have none. Its competing phases and elements may have used any of our builds. Put on one zero, their energies agreed within 0.13 meV per atom in nine of ten, but about one magnetic run in fifty ended in another state."}, "notes": ["The moments are spins alone, and a site's is that within a sphere whose radius is about 0.4 of its atom's shortest bond.", "A label such as O1 counts that element's sites, in the structure's order.", "A U can give moments to a compound with one d electron that really has none, as it does the metal SrVO₃, and VO₂, whose ions really pair."], "caution": "Some of these results are doubtful; see the notes after them.", "structure": {"cell": {"a": 5.324, "b": 9.231, "c": 5.712, "beta": 106.64}, "sites": [["Na", "4g", 0, 0.1653, 0], ["Sc", "4h", 0, 0.3324, 0.5], ["V", "2c", 0, 0, 0.5], ["O", "4i", 0.239, 0, 0.3149], ["O", "8j", 0.217, 0.1629, 0.6937]], "relaxed_in": "r²SCAN+U (U = 1 eV on V)", "starting_structure": "a calculated one from the Alexandria database"}, "values": {"magnetic_order": "ferromagnetic", "kind_of_order_is_decided_in_this_method": false, "net_moment_μB_per_formula_unit": 1.0, "magnetisation_T": 0.087, "site_moments_μB": {"V": 0.79, "O1": -0.03}, "list_of_orders": [{"order": "spins opposed in none of the V–V pairs at 5.33 Å, all at 5.71 Å and all at 6.60 Å", "energy_meV_per_magnetic_atom": -0.1}, {"order": "parallel spins", "energy_meV_per_magnetic_atom": 0}, {"order": "spins opposed in 2/3 of the V–V pairs at 5.33 Å, none at 5.71 Å and all at 6.60 Å", "energy_meV_per_magnetic_atom": 0.4}, {"order": "spins opposed in 2/3 of the V–V pairs at 5.33 Å, all at 5.71 Å and none at 6.60 Å", "energy_meV_per_magnetic_atom": 0.5}]}, "ground_state": {"method": "r²SCAN+U", "program": "dft", "energy_above_hull_meV_per_atom": 81}, "notes_on_the_results": {"notes": ["By their coarse meshes of k-points, the list's energies can be several meV off.", "The magnetic order is undecided, since the lowest states are too close to rank with confidence. One of them has opposed spins and no net moment, and the values are for another.", "No state is clearly lower than this one, of those found from seven collinear starts. The list's distances and energies, per V, are from rougher runs with fewer k-points, on the structure relaxed from parallel spins. With the full k-points, and relaxed only where that promised a gain, the best other state lies 0.1 meV per V lower. That is so slight that parallel spins are shown by convention. The gap depends on the order: in r²SCAN+U and on the same k-points, another state, with opposed spins and no net moment, has a gap that is 0.08 eV wider. The list leaves out further states, from +0.9 up.", "The electrons with a U may settle in several states, and this is the lowest that a search found in this cell."]}}